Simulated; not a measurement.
{"formula": "Zr3Rh2IrAl3", "space_group": "P-62m", "property": "electric field gradients and quadrupole couplings", "method": {"name": "r²SCAN", "program": "dft", "known_error": "These runs use's own PAW data, which differ from the ground state's."}, "notes": ["The gradients are for atoms at rest. Vzz is the tensor's principal value of largest size. A coupling is the size of eQVzz/h, for the isotope's tabulated quadrupole moment Q (Stone, IAEA, INDC(NDS)-0833, 2021).", "Spin–orbit coupling is left out, which can move the gradients at and beside Ir. In our tests it moved some heavy elements' by next to nothing, and Bi's in Bi₂Se₃ by over half."], "caution": "Some of these results are doubtful; see the notes after them.", "structure": {"cell": {"a": 7.046, "c": 3.612}, "sites": [["Zr", "3f", 0.4069, 0, 0], ["Rh", "2d", "1/3", "2/3", 0.5], ["Ir", "1a", 0, 0, 0], ["Al", "3g", 0.7463, 0, 0.5]], "relaxed_in": "r²SCAN", "starting_structure": "a calculated one from the Open Quantum Materials Database"}, "values": {"sites": {"Zr": {"Vzz_1e21_V_per_m2": 1.46, "asymmetry": 0.15, "isotope": "91Zr", "quadrupole_coupling_size_MHz": 6.23, "highest_NQR_line_MHz": 1.86}, "Rh": {"Vzz_1e21_V_per_m2": 16.4, "asymmetry": 0.0}, "Ir": {"Vzz_1e21_V_per_m2": 21.0, "asymmetry": 0.0, "Vzz_axis": "along c", "isotope": "191Ir", "quadrupole_coupling_size_MHz": 415, "highest_NQR_line_MHz": 208}, "Al": {"Vzz_1e21_V_per_m2": -0.54, "asymmetry": 0.27, "isotope": "27Al", "quadrupole_coupling_size_MHz": 1.92, "highest_NQR_line_MHz": 0.569}}}, "ground_state": {"method": "r²SCAN", "program": "dft", "energy_above_hull_meV_per_atom": 28, "magnetic_order": "none"}, "notes_on_the_results": {"notes": ["By Löwdin's projections in the DFT code, Ir's d orbitals hold 8.17 electrons, and dxy + dx²−y² − (dxz + dyz)/2 − dz² is −0.07, with z along the axis of Vzz. These counts move charge from anions to cations, so they compare only between sites with like neighbours, and to about 0.03 electron. A positive imbalance makes Vzz more positive, but uneven p orbitals, which aren't counted, often outweigh it.", "The gradient at Ir is less sure than the known error says.", "At Zr, Rh and Al, a coarser mesh of k-points may change the gradient by up to a quarter, or by 0.04 × 10²¹ V/m² where it is small."]}, "run_times": {"this_property": ["r²SCAN single point with electric field gradients (9 atoms, 3,312 k-points): 1.9 min on 4 vCPUs (Intel Xeon).", "r²SCAN single point with electric field gradients on a coarser k-mesh as a check (9 atoms, 1,458 k-points): 32 s on 4 vCPUs (Intel Xeon).", "r²SCAN single point (9 atoms, 637 k-points): 17 s on 4 vCPUs (AMD EPYC).", "Together these used 11 vCPU-minutes."]}}